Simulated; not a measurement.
{"formula": "Ta3Pd7Au2", "space_group": "I4/mmm", "property": "Bader charges", "method": {"name": "r²SCAN, with Bader's analysis of the density", "program": "our DFT code", "known_error": "In our tests on over 100 crystals, our DFT code's and VASP's mean charges of an element differed by 0.01 e in the median, and by about 0.3 e at most, in perchlorates, where our DFT code's match a calculation with all the electrons."}, "notes": ["Sites are numbered by element in the order of the structure's list, and are given only where an element's atoms differ by 0.05 e or more.", "A Bader charge is not an oxidation state: in a salt it's usually smaller, and in an alloy it also counts how the atoms share the space.", "Our own script averages the atoms' charges, and gives any maximum of the density on a bond between two like atoms of a non-metal or metalloid to those atoms.", "Electrons between the atoms, as in an electride, count as an atom's unless the density has a maximum there.", "The values leave out spin–orbit coupling."], "values": {"mean_charges_e": {"Ta": 1.6, "Pd": -0.47, "Au": -0.77}, "charges_of_unlike_sites_e": {"Pd1": -0.53, "Pd2": -0.42, "Pd3": -0.48}, "mean_basin_volumes_Å3": {"Ta": 13.1, "Pd": 15.9, "Au": 18.2}}, "structure": {"cell": {"a": 3.938, "c": 24.121}, "sites": [["Ta", "2a", 0, 0, 0], ["Ta", "4e", 0, 0, 0.3344], ["Pd", "2b", 0, 0, 0.5], ["Pd", "4d", 0, 0.5, 0.25], ["Pd", "8g", 0, 0.5, 0.082], ["Au", "4e", 0, 0, 0.1662]], "relaxed_in": "r²SCAN", "starting_structure": "a calculated one, made by putting other elements into a structure from the Materials Project or the Crystallography Open Database and relaxing it with the learned potential PET-OMat"}, "ground_state": {"method": "r²SCAN", "program": "our DFT code", "energy_above_hull_meV_per_atom": 22, "magnetic_order": "none"}, "run_times": {"this_property": ["Our DFT code, r²SCAN single point with Bader charges (12 atoms, 484 k-points): 34 s on 4 vCPUs (AMD EPYC)."]}}